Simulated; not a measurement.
{"series": "Ions by the loss of allyl from M(allyl)3, in the gas", "what_changes": "the central atom, M", "about": "These values are gathered from the members' own records, and the series may have further members that aren't given here. A pair of members is compared in the methods that have both. The methods disagree on it if two put it in opposite orders, each by more than any stated margin, and it's otherwise too close to tell if one is within that margin. Signs are counted likewise. A percentage is null where the mean size is within the margin. Agreement between methods doesn't show that they're right.", "quantities": [{"quantity": "the threshold at 0 K of dissociative attachment, with the electron on what is lost, in eV", "methods_and_checks": ["A threshold is the least energy that an electron has to bring for the parts at rest, with no barrier or resonance calculated, and a negative one means that the step gives out energy. Single points in PySCF, in a triple-zeta basis with diffuse functions (quadruple zeta for CCSD(T)), on ωB97X-D3(BJ) structures, with a shared spin–orbit shift and, unless the value is vertical, zero-point energy. A member may never have been made. Each ion has the lowest form that any start reached. Other isomers weren't searched for, and may lie lower. Thresholds of attachment aren't checked against measurements."], "members": [{"member": "e⁻ + Sc(allyl)3 → Sc(allyl)2 + allyl⁻", "ωB97M-V": 2.49, "PBE0-D3(BJ)": 2.41, "r²SCAN-D4": 2.46, "B2GP-PLYP-D3(BJ)": 2.7}, {"member": "e⁻ + Y(allyl)3 → Y(allyl)2 + allyl⁻", "ωB97M-V": 2.75, "PBE0-D3(BJ)": 2.62, "r²SCAN-D4": 2.63, "B2GP-PLYP-D3(BJ)": 2.79}, {"member": "e⁻ + La(allyl)3 → La(allyl)2 + allyl⁻", "ωB97M-V": 2.62, "PBE0-D3(BJ)": 2.46, "r²SCAN-D4": 2.39, "B2GP-PLYP-D3(BJ)": 2.65}, {"member": "e⁻ + Mo(allyl)3 → Mo(allyl)2 + allyl⁻", "note": "The quintet of Mo(allyl)2 lies too close to its triplet to be sure of its spin.", "ωB97M-V": 2.21, "PBE0-D3(BJ)": 2.12, "r²SCAN-D4": 2.11, "B2GP-PLYP-D3(BJ)": 2.34}, {"member": "e⁻ + Rh(allyl)3 → Rh(allyl)2 + allyl⁻", "ωB97M-V": 1.55, "PBE0-D3(BJ)": 1.56, "r²SCAN-D4": 1.57, "B2GP-PLYP-D3(BJ)": 2.0}, {"member": "e⁻ + Al(allyl)3 → Al(allyl)2 + allyl⁻", "ωB97M-V": 2.35, "PBE0-D3(BJ)": 2.12, "r²SCAN-D4": 1.98, "B2GP-PLYP-D3(BJ)": 2.28, "CCSD(T)": 2.31}, {"member": "e⁻ + Ga(allyl)3 → Ga(allyl)2 + allyl⁻", "ωB97M-V": 1.96, "PBE0-D3(BJ)": 1.89, "r²SCAN-D4": 1.78, "B2GP-PLYP-D3(BJ)": 2.01}, {"member": "e⁻ + In(allyl)3 → In(allyl)2 + allyl⁻", "ωB97M-V": 1.43, "PBE0-D3(BJ)": 1.33, "r²SCAN-D4": 1.18, "B2GP-PLYP-D3(BJ)": 1.44}], "agreement": {"margin": 0.05, "all methods": {"on_each_member's_sign": {"agree": 8, "disagree": 0}, "on_each_pair's_order": {"agree": 25, "disagree": 2, "too_close_to_tell": 1}}, "PBE0-D3(BJ) against ωB97M-V": {"on_each_member's_sign": {"agree": 8, "disagree": 0}, "on_each_pair's_order": {"agree": 26, "disagree": 0, "too_close_to_tell": 2}, "mean_difference": -0.106, "mean_absolute_difference_as_percent_of_the_mean_size": 5.0, "mean_absolute_difference_in_changes_between_members_as_percent_of_their_mean_size": 14.0}, "r²SCAN-D4 against ωB97M-V": {"on_each_member's_sign": {"agree": 8, "disagree": 0}, "on_each_pair's_order": {"agree": 26, "disagree": 2}, "mean_difference": -0.158, "mean_absolute_difference_as_percent_of_the_mean_size": 7.5, "mean_absolute_difference_in_changes_between_members_as_percent_of_their_mean_size": 26.2}, "B2GP-PLYP-D3(BJ) against ωB97M-V": {"on_each_member's_sign": {"agree": 8, "disagree": 0}, "on_each_pair's_order": {"agree": 25, "disagree": 1, "too_close_to_tell": 2}, "mean_difference": 0.106, "mean_absolute_difference_as_percent_of_the_mean_size": 5.7, "mean_absolute_difference_in_changes_between_members_as_percent_of_their_mean_size": 30.3}}}, {"quantity": "the threshold at 0 K of dissociative ionisation, in eV", "methods_and_checks": ["A threshold is the least energy that an electron has to bring for the parts at rest, with no barrier or resonance calculated, and a negative one means that the step gives out energy. Single points in PySCF, in a triple-zeta basis with diffuse functions (quadruple zeta for CCSD(T)), on ωB97X-D3(BJ) structures, with a shared spin–orbit shift and, unless the value is vertical, zero-point energy. A member may never have been made. Each ion has the lowest form that any start reached. Other isomers weren't searched for, and may lie lower. The check that follows covers only the members that are marked as within it. On 16 measured thresholds of dissociative ionisation (of halomethanes, three hydrides and three carbonyls), ωB97M-V is off by a mean of 0.25 eV (2.1%), which passes the limit of 3% that was set beforehand, as do its trends."], "members": [{"member": "e⁻ + Sc(allyl)3 → Sc(allyl)2⁺ + allyl + 2 e⁻", "ωB97M-V": 8.23, "PBE0-D3(BJ)": 8.12, "r²SCAN-D4": 8.09, "B2GP-PLYP-D3(BJ)": 8.33}, {"member": "e⁻ + Y(allyl)3 → Y(allyl)2⁺ + allyl + 2 e⁻", "ωB97M-V": 8.21, "PBE0-D3(BJ)": 8.07, "r²SCAN-D4": 8.05, "B2GP-PLYP-D3(BJ)": 8.28}, {"member": "e⁻ + Mo(allyl)3 → Mo(allyl)2⁺ + allyl + 2 e⁻", "ωB97M-V": 8.86, "PBE0-D3(BJ)": 8.75, "r²SCAN-D4": 8.69, "B2GP-PLYP-D3(BJ)": 9.16}, {"member": "e⁻ + Rh(allyl)3 → Rh(allyl)2⁺ + allyl + 2 e⁻", "ωB97M-V": 8.31, "PBE0-D3(BJ)": 8.26, "r²SCAN-D4": 8.24, "B2GP-PLYP-D3(BJ)": 8.56}, {"member": "e⁻ + Al(allyl)3 → Al(allyl)2⁺ (rearranged) + allyl + 2 e⁻", "note": "Al(allyl)2⁺ has 2 new Al–C contacts at a bonding distance (2.16, 2.26 Å). So this value isn't comparable with an intact ion's.", "ωB97M-V": 8.51, "PBE0-D3(BJ)": 8.4, "r²SCAN-D4": 8.26, "B2GP-PLYP-D3(BJ)": 8.56, "CCSD(T)": 8.65}, {"member": "e⁻ + Ga(allyl)3 → Ga(allyl)2⁺ + allyl + 2 e⁻", "ωB97M-V": 8.35, "PBE0-D3(BJ)": 8.26, "r²SCAN-D4": 8.15, "B2GP-PLYP-D3(BJ)": 8.39}, {"member": "e⁻ + In(allyl)3 → In(allyl)2⁺ + allyl + 2 e⁻", "ωB97M-V": 7.89, "PBE0-D3(BJ)": 7.76, "r²SCAN-D4": 7.66, "B2GP-PLYP-D3(BJ)": 7.87}], "agreement": {"margin": 0.05, "all methods": {"on_each_member's_sign": {"agree": 7, "disagree": 0}, "on_each_pair's_order": {"agree": 18, "disagree": 0, "too_close_to_tell": 3}}, "PBE0-D3(BJ) against ωB97M-V": {"on_each_member's_sign": {"agree": 7, "disagree": 0}, "on_each_pair's_order": {"agree": 19, "disagree": 0, "too_close_to_tell": 2}, "mean_difference": -0.106, "mean_absolute_difference_as_percent_of_the_mean_size": 1.3, "mean_absolute_difference_in_changes_between_members_as_percent_of_their_mean_size": 9.6}, "r²SCAN-D4 against ωB97M-V": {"on_each_member's_sign": {"agree": 7, "disagree": 0}, "on_each_pair's_order": {"agree": 18, "disagree": 0, "too_close_to_tell": 3}, "mean_difference": -0.174, "mean_absolute_difference_as_percent_of_the_mean_size": 2.1, "mean_absolute_difference_in_changes_between_members_as_percent_of_their_mean_size": 20.9}, "B2GP-PLYP-D3(BJ) against ωB97M-V": {"on_each_member's_sign": {"agree": 7, "disagree": 0}, "on_each_pair's_order": {"agree": 18, "disagree": 0, "too_close_to_tell": 3}, "mean_difference": 0.113, "mean_absolute_difference_as_percent_of_the_mean_size": 1.4, "mean_absolute_difference_in_changes_between_members_as_percent_of_their_mean_size": 39.4}}}, {"quantity": "the threshold at 0 K of dissociative attachment, with the electron on what remains, in eV", "methods_and_checks": ["A threshold is the least energy that an electron has to bring for the parts at rest, with no barrier or resonance calculated, and a negative one means that the step gives out energy. Single points in PySCF, in a triple-zeta basis with diffuse functions (quadruple zeta for CCSD(T)), on ωB97X-D3(BJ) structures, with a shared spin–orbit shift and, unless the value is vertical, zero-point energy. A member may never have been made. Each ion has the lowest form that any start reached. Other isomers weren't searched for, and may lie lower. Thresholds of attachment aren't checked against measurements."], "members": [{"member": "e⁻ + Sc(allyl)3 → Sc(allyl)2⁻ + allyl", "note": "The methods disagree on the spin of Sc(allyl)2⁻: the triplet is lower in PBE0-D3(BJ) and r²SCAN-D4, by up to 0.14 eV. The relaxed Sc(allyl)2⁻ is taken as the singlet in every method.", "ωB97M-V": 2.57, "PBE0-D3(BJ)": 2.44, "r²SCAN-D4": 2.43, "B2GP-PLYP-D3(BJ)": 2.61}, {"member": "e⁻ + Y(allyl)3 → Y(allyl)2⁻ + allyl", "note": "The methods disagree on the spin of Y(allyl)2⁻: the triplet is lower in r²SCAN-D4, by up to 0.04 eV. The relaxed Y(allyl)2⁻ is taken as the singlet in every method.", "ωB97M-V": 2.61, "PBE0-D3(BJ)": 2.4, "r²SCAN-D4": 2.37, "B2GP-PLYP-D3(BJ)": 2.57}, {"member": "e⁻ + Mo(allyl)3 → Mo(allyl)2⁻ + allyl", "note": "The methods disagree on the spin of Mo(allyl)2⁻: the doublet is lower in B2GP-PLYP-D3(BJ), by up to 0.05 eV. The relaxed Mo(allyl)2⁻ is taken as the quartet in every method.", "ωB97M-V": 1.85, "PBE0-D3(BJ)": 1.73, "r²SCAN-D4": 1.7, "B2GP-PLYP-D3(BJ)": 2.06}, {"member": "e⁻ + Rh(allyl)3 → Rh(allyl)2⁻ + allyl", "ωB97M-V": 0.57, "PBE0-D3(BJ)": 0.53, "r²SCAN-D4": 0.47, "B2GP-PLYP-D3(BJ)": 0.75}, {"member": "e⁻ + Al(allyl)3 → Al(allyl)2⁻ + allyl", "ωB97M-V": 1.51, "PBE0-D3(BJ)": 1.35, "r²SCAN-D4": 1.17, "B2GP-PLYP-D3(BJ)": 1.5, "CCSD(T)": 1.43}, {"member": "e⁻ + Ga(allyl)3 → Ga(allyl)2⁻ + allyl", "ωB97M-V": 0.84, "PBE0-D3(BJ)": 0.75, "r²SCAN-D4": 0.54, "B2GP-PLYP-D3(BJ)": 0.89}, {"member": "e⁻ + In(allyl)3 → In(allyl)2⁻ + allyl", "ωB97M-V": 0.06, "PBE0-D3(BJ)": -0.05, "r²SCAN-D4": -0.3, "B2GP-PLYP-D3(BJ)": 0.02}], "agreement": {"margin": 0.05, "all methods": {"on_each_member's_sign": {"agree": 6, "disagree": 1}, "on_each_pair's_order": {"agree": 20, "disagree": 0, "too_close_to_tell": 1}}, "PBE0-D3(BJ) against ωB97M-V": {"on_each_member's_sign": {"agree": 6, "disagree": 0, "too_close_to_tell": 1}, "on_each_pair's_order": {"agree": 20, "disagree": 0, "too_close_to_tell": 1}, "mean_difference": -0.123, "mean_absolute_difference_as_percent_of_the_mean_size": 8.6, "mean_absolute_difference_in_changes_between_members_as_percent_of_their_mean_size": 5.3}, "r²SCAN-D4 against ωB97M-V": {"on_each_member's_sign": {"agree": 6, "disagree": 1}, "on_each_pair's_order": {"agree": 20, "disagree": 0, "too_close_to_tell": 1}, "mean_difference": -0.233, "mean_absolute_difference_as_percent_of_the_mean_size": 16.3, "mean_absolute_difference_in_changes_between_members_as_percent_of_their_mean_size": 10.5}, "B2GP-PLYP-D3(BJ) against ωB97M-V": {"on_each_member's_sign": {"agree": 6, "disagree": 0, "too_close_to_tell": 1}, "on_each_pair's_order": {"agree": 20, "disagree": 0, "too_close_to_tell": 1}, "mean_difference": 0.0557, "mean_absolute_difference_as_percent_of_the_mean_size": 5.7, "mean_absolute_difference_in_changes_between_members_as_percent_of_their_mean_size": 9.9}}}]}